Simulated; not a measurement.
{"formula": "InSnAsSe", "space_group": "P3m1", "property": "second-order optical susceptibility", "method": {"name": "r²SCAN perturbation theory to third order, for the electrons at low frequency with the ions held, on the structure from r²SCAN+rVV10", "program": "The DFT code, with our own scripts for the figures over directions", "known_error": "The error of these figures isn't known, since our tests against measurement counted no such run."}, "notes": ["The response has local fields but no excitons, and keeps r²SCAN's own gap, which is about 1.0 eV on its k-mesh, though a mesh can miss the band edges.", "Where a cation has a lone pair, as Pb, Bi and Sn can, r²SCAN can greatly overstate the polar distortion, as it did in PbTiO₃ and Sn₂P₂S₆.", "The values leave out spin–orbit coupling."], "caution": "Some of these results are doubtful; see the notes after them.", "values": {"powder_d_pm_per_V": null, "largest_d_with_pump_and_harmonic_polarised_alike_pm_per_V": null}, "structure": {"cell": {"a": 4.059, "c": 8.163}, "sites": [["In", "1a", 0, 0, 0], ["Sn", "1a", 0, 0, 0.3441], ["As", "1b", "1/3", "2/3", 0.4923], ["Se", "1c", "2/3", "1/3", 0.8485]], "relaxed_in": "r²SCAN+rVV10", "starting_structure": "a calculated one from the Alexandria database"}, "ground_state": {"method": "r²SCAN+rVV10", "program": "dft", "energy_above_hull_meV_per_atom": 67, "magnetic_order": "none"}, "notes_on_the_results": {"notes": ["This run failed a check, so its figures are only in these notes, as calculated, and aren't given as values. In r²SCAN+rVV10 the least direct gap is only 0.46 eV, under our limit of 0.7 eV, below which a response of third order depends strongly on the gap, and may not be converged.", "d = χ⁽²⁾/2 in pm/V, with x along a and z along c: d₃₃ = +419, d₃₁ = +376, d₂₂ = +169, and symmetry gives the rest.", "Kurtz and Perry's root mean square over orientations, as for a powder, is 470 pm/V. With the pump and its harmonic polarised alike, d reaches 613 pm/V, at θ = 50° from z and φ = −30° from x.", "The electrons' refractive index at low frequency is 3.291 for light polarised across c and 3.416 along it. Miller's ratio, the powder's d over the cube of the mean susceptibility of 10.1, is 0.455 pm/V. The run bounds its own numerical error at 0.64 pm/V in an entry of d.", "The remaining notes are on the crystal's structure and ground state.", "In r²SCAN+rVV10, a gap as narrow as this crystal's is often half the real one, or less."]}, "run_times": {"this_property": ["r²SCAN DFPT Raman tensors and χ⁽²⁾ with their ground state (4 atoms, 108 k-points, 864-point k-mesh for the density and further k-points of its own for the field's response): 6.4 min on 16 vCPUs (Intel Xeon)."]}}